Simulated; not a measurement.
{"formula": "Cu2SiS3", "space_group": "Imm2", "property": "electronic permittivity and Born charges", "method": {"name": "HSE06 perturbation theory, with the ions held, on the structure from r²SCAN", "program": "dft", "known_error": "In our tests of HSE06 on 19 crystals without moments, the electronic permittivity was typically 2% from the measured one, and at worst 35% too low."}, "notes": ["The indices and the reflectance, at normal incidence, hold well below the gap and above the vibrations, and the polarisability is by Clausius and Mossotti's relation. A single permittivity is a mean over directions, and the single index and the reflectance follow from the mean electronic permittivity. The principal indices are listed lowest first, and the birefringence is their spread.", "Tensors have x along a and y in the plane of a and b, and a Born tensor is that of the atom at its site's listed position, with a row for each direction of the field. An element's sites are numbered in the structure's order.", "The structure's stability wasn't tested in HSE06.", "The remaining notes are on the crystal's structure and ground state.", "r²SCAN puts Cu's and Ag's filled d levels too high, so such a compound's gap is typically 0.6 to 1.1 eV too narrow, and can close."], "caution": "Some of these results are doubtful; see the notes after them.", "values": {"electronic_permittivity": 6.77, "refractive_index": 2.6, "principal_refractive_indices": [2.573, 2.61, 2.619], "birefringence": 0.046, "reflectance_below_the_gap": 0.198, "electronic_polarisability_Å3_per_formula_unit": 16.4, "electronic_permittivity_tensor": [[6.62, 0, 0], [0, 6.81, 0], [0, 0, 6.86]], "born_charges_e": [{"site": "Cu", "mean": 0.7, "tensor": [[0.71, 0, 0], [0, 0.68, 0.03], [0, -0.16, 0.69]]}, {"site": "Si", "mean": 3.03, "tensor": [[3.53, 0, 0], [0, 3.2, 0], [0, 0, 2.35]]}, {"site": "S1", "mean": -1.61, "tensor": [[-2.89, 0, 0], [0, -0.85, 0], [0, 0, -1.09]]}, {"site": "S2", "mean": -1.4, "tensor": [[-1.03, 0, 0], [0, -1.86, -0.48], [0, -0.41, -1.32]]}]}, "structure": {"cell": {"a": 3.634, "b": 10.918, "c": 5.274}, "sites": [["Cu", "4d", 0, 0.3368, 0], ["Si", "2a", 0, 0, 0.032], ["S", "2b", 0, 0.5, 0.2756], ["S", "4d", 0, 0.1629, 0.242]], "relaxed_in": "r²SCAN", "starting_structure": "a calculated one from the Open Quantum Materials Database"}, "ground_state": {"method": "r²SCAN", "program": "dft", "energy_above_hull_meV_per_atom": 17, "magnetic_order": "none"}, "notes_on_the_results": {"notes": ["Those differ slightly, which adds to the error of any difference between the runs, and can by itself fail a check.", "The field's first k-mesh was too coarse, so HSE06's response is from a finer one.", "Where the gap without exact exchange is narrow or closed, as it is here, HSE06's electronic permittivity can be far off.", "The remaining notes are on the crystal's structure and ground state.", "Another structure of this formula, one from the Materials Project in space group Cc, lies 11 meV per atom below the crystal."]}, "run_times": {"this_property": ["HSE06 single point (6 atoms, 64 k-points): 8 s on 16 vCPUs (AMD EPYC).", "HSE06 DFPT permittivity and Born charges with their ground state (6 atoms, 64 k-points): 5.5 min on 16 vCPUs (AMD EPYC).", "HSE06 DFPT permittivity and Born charges with their ground state (6 atoms, 384 k-points, further k-points of its own for the field's response): 46 s on 32 vCPUs (AMD EPYC).", "Together these used 1.9 vCPU-hours."]}}